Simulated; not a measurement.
{"formula": "Ba2MgO2Cl2", "space_group": "I4/mmm", "property": "relaxed structure and formation energy", "method": {"name": "r²SCAN", "program": "dft", "known_error": "On oxides and halides in our tests, it missed measured formation enthalpies by 0.07 eV per atom and volumes by 1% on average. Its competing phases and elements may have used any of our builds. Put on one zero, their energies agreed within 0.13 meV per atom in nine of ten, but about one magnetic run in fifty ended in another state."}, "notes": ["A learned potential took the relaxation's first steps, and DFT finished it. No distortion of lower symmetry was looked for, except any that an order of spins or orbitals brings, so the crystal may be unstable against one.", "The hull is built from a list of measured and predicted phases of these elements, in the same method. Most of those were relaxed by a learned potential and then loosely by DFT, which in a few left the potential's cell as it was.", "The formation energy is relative to bcc Ba, hcp Mg, O₂ molecules and Cl₂ molecules.", "Our list of phases has no other structure of this formula, so none was compared.", "The gap in r²SCAN is typically 20 to 30% too narrow, by our tests."], "values": {"formation_energy_eV_per_atom": -2.894, "energy_above_hull_meV_per_atom": 52, "cohesive_energy_eV_per_atom": 4.9, "band_gap_eV": 3.81, "gap_is_direct": false, "least_direct_gap_eV": 4.01, "density_g_per_cm3": 4.68, "volume_Å3_per_atom": 20.39, "magnetic_order": "none", "dimensions_of_bonding": 3, "is_polar": false, "nearest_neighbours_Å": {"Mg–O": 2.12, "Ba–O": 2.74, "Mg–Cl": 2.82}, "neighbours": {"Ba": "4 O at 2.74 Å and 5 Cl (4 at 3.19 and 1 at 3.39 Å)", "Mg": "4 O at 2.12 Å and 2 Cl at 2.82 Å [MgO₄Cl₂ octahedron]", "O": "2 Mg at 2.12 Å (180° apart) and 4 Ba at 2.74 Å", "Cl": "1 Mg at 2.82 Å and 5 Ba (4 at 3.19 and 1 at 3.39 Å)"}, "shortest_distances_of_other_pairs_Å": {"Ba–Mg": 3.46, "Ba–Ba": 3.47}, "lowest_mixture_of_other_formulas": [{"formula": "Ba2OCl2", "space_group": "Ibam", "share_of_atoms": 0.714, "formation_energy_eV_per_atom": -2.935, "structure_is_by_analogy": true}, {"formula": "MgO", "space_group": "Fm-3m", "share_of_atoms": 0.286, "formation_energy_eV_per_atom": -2.973, "structure_is_from": "the Materials Project"}], "energy_above_that_mixture_meV_per_atom": 52}, "structure": {"cell": {"a": 4.239, "c": 15.884}, "sites": [["Ba", "4e", 0, 0, 0.3907], ["Mg", "2a", 0, 0, 0], ["O", "4c", 0, 0.5, 0], ["Cl", "4e", 0, 0, 0.1773]], "relaxed_in": "r²SCAN", "before_relaxation": {"source": "a calculated one from the Alexandria database", "space_group": "I4/mmm", "cell": {"a": 4.278, "c": 16.198}, "sites": [["Ba", "4e", 0, 0, 0.3907], ["Mg", "2a", 0, 0, 0], ["O", "4c", 0, 0.5, 0], ["Cl", "4e", 0, 0, 0.1766]]}}, "notes_on_the_results": {"notes": ["Through its 4 O and 5 Cl, Ba shares faces with 5 Ba and 4 Mg, edges with 4 Ba, and corners with 8 Ba and 1 Mg. Through its 4 O and 2 Cl, Mg shares faces with 8 Ba, and corners with 2 Ba and 4 Mg (Mg–O–Mg 180°).", "No moments survive from a start with parallel spins.", "The band gap is indirect, from the zone-boundary point k = (0.5, 0.5, 0) to the zone-boundary point k = (0, 0, 1). The least direct gap lies at the zone-boundary point k = (0, 0, 1). Here k is in the reciprocal axes of the conventional cell."]}, "run_times": {"relaxation_and_ground_state": ["The learned potential PET-MAD, first guess at the structure, which DFT may not use (7 atoms): 13 s on 4 vCPUs (Intel Xeon).", "r²SCAN single point, 2 runs (7 atoms): 13 s (64 k-points, spin-polarised) and 15 s (400 k-points) on 4 vCPUs (Intel Xeon).", "r²SCAN relaxation (7 atoms, 64 k-points, 4 steps): 15 s on 4 vCPUs (Intel Xeon).", "r²SCAN single point with band energies, 2 runs (7 atoms, 64 k-points): 7 s (bands at 7 k-points) and 11 s (bands at 54 k-points) on 4 vCPUs (Intel Xeon).", "Together these used 4.9 vCPU-minutes."]}}